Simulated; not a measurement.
{"formula": "V2O5", "space_group": "Pmmn", "property": "relaxed structure and ground state", "method": {"name": "RPBE", "program": "dft", "in_general": "The crystal is relaxed with density functional theory in a plane-wave PAW code, using RPBE, a GGA functional, with spin. DFT starts from a learned potential's guess (PET-MAD or PET-OMat) where that lies near the starting structure, and from the starting structure too where the guess goes far. A few collinear magnetic orders are tried wherever a moment survives, and the relaxation keeps the starting symmetry unless such an order lowers it. All this is at 0 K, for perfectly ordered crystals, without zero-point energy, spin–orbit coupling, a Hubbard U or long-range dispersion forces."}, "caution": "Some of these results are doubtful; see the notes after them.", "structure": {"origin_choice": 2, "cell": {"a": 3.601, "b": 11.503, "c": 6.002}, "sites": [["V", "4e", 0.25, 0.1004, 0.0965], ["O", "2a", 0.25, 0.25, 1.007], ["O", "4e", 0.25, 0.1025, 0.36], ["O", "4e", 0.25, 0.5685, 0.9892]], "relaxed_in": "RPBE", "starting_structure": "a measured one from the Crystallography Open Database", "before_relaxation": {"space_group": "Pmmn", "origin_choice": 2, "cell": {"a": 3.564, "b": 11.512, "c": 4.368}, "sites": [["V", "4e", 0.25, 0.1012, 0.1083], ["O", "2a", 0.25, 0.25, 0.999], ["O", "4e", 0.25, 0.1043, 0.469], ["O", "4e", 0.25, 0.5689, 0.997]]}}, "values": {"volume_Å3_per_atom": 17.76, "density_g_per_cm3": 2.43, "formation_energy_eV_per_atom": -2.199, "band_gap_eV": 2.09, "least_direct_gap_eV": 2.32, "magnetic_order": "none"}, "measured": ["Measured at 292 K: a = 3.564 Å, b = 11.512 Å and c = 4.368 Å (Enjalbert and Galy, Acta Crystallographica C, 1986; COD 2020756). The relaxed volume is 38.7% larger. In the measured cell, the relaxed fractional coordinates put every atom within 0.48 Å of its measured place."], "notes_on_the_results": {"notes": ["Relaxed V₂O₅: space group Pmmn, 14 atoms in the primitive cell, 17.76 Å³ per atom, 2.43 g/cm³", "Neighbours: V has 5 O (1 at 1.58 and 4 at 1.80 to 2.05 Å) [distorted VO₅ square pyramid]. O1 has 2 V at 1.80 Å (145° apart). O2 has 1 V at 1.58 Å. O3 has 3 V (2 at 1.91 and 1 at 2.05 Å). The shortest V–V distance is 3.15 Å.", "The strongest bonds, judged by their lengths, form layers, and the shortest contact between those is O–O at 3.41 Å.", "DFT ends in this structure from a learned potential's guess, which lay near the starting structure.", "Formation energy: −2.199 eV per atom, from bcc V (space group Im-3m) and O₂ molecules.", "Magnetism: no moments survive from a start with parallel spins.", "Band gap (RPBE): 2.09 eV, indirect, from a point near k = (0.39, 0.5, 0) to Γ. The least direct gap is 2.32 eV, at Γ. Here k is in the reciprocal axes of the conventional cell."], "on_the_method": {"caveats": ["Its layers, chains or molecules are all but unbound in this functional, so its volume probably depends on where the relaxation stopped."]}}, "run_times": {"this_calculation": ["RPBE single point (14 atoms, 60 k-points, spin-polarised): 16 s on 4 vCPUs (Intel Xeon).", "RPBE relaxation, 2 runs (14 atoms): 10 s (48 k-points, 2 steps) and 45 s (60 k-points, 12 steps) on 4 vCPUs.", "RPBE relaxation (14 atoms, 162 k-points, 2 steps): 8 s on 16 vCPUs (Intel Xeon).", "RPBE single point with band energies, 2 runs (14 atoms, 48 k-points): 12 s (bands at 14 k-points) and 22 s (bands at 78 k-points) on 4 vCPUs (Intel Xeon).", "Together these used 9.1 vCPU-minutes."]}}